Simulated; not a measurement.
{"formula": "InV3O8", "space_group": "P1", "property": "relaxed structure and formation energy", "method": {"name": "r²SCAN+U (U = 1 eV on V)", "program": "dft", "known_error": "On oxides and halides with a U in our tests, it missed measured formation enthalpies by 0.03 eV per atom and volumes by 1% on average. Its competing phases and elements may have used any of our builds. Put on one zero, their energies agreed within 0.13 meV per atom in nine of ten, but about one magnetic run in fifty ended in another state."}, "notes": ["A learned potential took the relaxation's first steps, and DFT finished it. No distortion of lower symmetry was looked for, except any that an order of spins or orbitals brings, so the crystal may be unstable against one.", "The hull is built from a list of measured and predicted phases of these elements, in the same method. Most of those were relaxed by a learned potential and then loosely by DFT, which in a few left the potential's cell as it was.", "The energies of the metals with a U, and of O₂, F₂ and Cl₂, each have a shift that is fitted to measured formation enthalpies.", "A label such as V1 counts that element's sites, in the structure's order.", "The formation energy is relative to tetragonal In, V's fitted energy and O₂'s fitted energy.", "In our tests on six oxides and oxyhalides of Ti or V with one d electron, the gap in r²SCAN with a U was 0.1 to 0.7 eV too narrow in three, but about 0.8 too wide in the three whose measured gaps are only 0.1 to 0.2 eV.", "r²SCAN+U can choose the wrong magnetic order, or give one to a crystal that really has none.", "A U can give moments to a compound with one d electron that really has none, as it does the metal SrVO₃, and VO₂, whose ions really pair."], "caution": "Some of these results are doubtful; see the notes after them.", "structure": {"cell": {"a": 3.83, "b": 6.372, "c": 6.669, "alpha": 73.95, "beta": 89.73, "gamma": 72.76}, "sites": [["In", "1a", 0, 0, 0], ["V", "1a", 0.6109, 0.7723, 0.4014], ["V", "1a", 0.6499, 0.596, 0.9682], ["V", "1a", 0.9169, 0.167, 0.4214], ["O", "1a", 0.0674, 0.8628, 0.3628], ["O", "1a", 0.1934, 0.6276, 0.997], ["O", "1a", 0.4476, 0.1055, 0.3828], ["O", "1a", 0.565, 0.8722, 0.0656], ["O", "1a", 0.6637, 0.6689, 0.7095], ["O", "1a", 0.7458, 0.5009, 0.3748], ["O", "1a", 0.8506, 0.304, 0.0768], ["O", "1a", 0.9428, 0.1143, 0.6791]], "relaxed_in": "r²SCAN+U (U = 1 eV on V)", "before_relaxation": {"source": "a calculated one from the Alexandria database", "space_group": "Cm", "cell": {"a": 12.444, "b": 3.833, "c": 6.79, "beta": 106.71}, "sites": [["In", "2a", 0, 0, 0], ["V", "2a", 0.0838, 0, 0.5753], ["V", "2a", 0.2969, 0, 0.0251], ["V", "2a", 0.3858, 0, 0.5962], ["O", "2a", 0.0606, 0, 0.3159], ["O", "2a", 0.1504, 0, 0.918], ["O", "2a", 0.2504, 0, 0.6244], ["O", "2a", 0.3304, 0, 0.2845], ["O", "2a", 0.4365, 0, 0.9264], ["O", "2a", 0.5508, 0, 0.6111], ["O", "2a", 0.8167, 0, 0.9982], ["O", "2a", 0.9319, 0, 0.6311]]}}, "values": {"formation_energy_eV_per_atom": -2.249, "energy_above_hull_meV_per_atom": 88, "band_gap_eV": 1.02, "gap_is_direct": false, "least_direct_gap_eV": 1.1, "density_g_per_cm3": 4.41, "volume_Å3_per_atom": 12.4, "magnetic_order": "ferromagnetic", "kind_of_order_is_decided_in_this_method": false, "net_moment_μB_per_formula_unit": 2.0, "dimensions_of_bonding": 3, "is_polar": true, "nearest_neighbours_Å": {"V–O": 1.65, "In–O": 2.05}, "neighbours": {"In": "6 O at 2.05 to 2.32 Å [InO₆ octahedron, uneven bonds, angles 71 to 105°]", "V1 and V3": "6 O (1 at 1.65 to 1.71 and 5 at 1.97 to 2.21 Å) [VO₆ octahedron, uneven bonds, angles 76 to 107°]", "V2": "5 O (3 at 1.66 to 1.73 and 2 at 1.98 to 2.16 Å) [1 more O at 2.61 Å]", "O1": "3 V (2 at 1.99 and 1 at 2.00 Å) and 1 In at 2.32 Å", "O2": "2 V at 1.72 and 2.16 Å and 1 In at 2.27 Å", "O3": "3 V (2 at 1.98 and 1 at 2.00 Å)", "O4": "2 V at 1.98 and 2.15 Å and 2 In at 2.06 and 2.08 Å", "O5 and O6": "2 V (1 at 1.66 to 1.71 and 1 at 1.97 Å) (166 to 173° apart)", "O7": "2 V at 1.73 and 2.21 Å and 1 In at 2.06 Å", "O8": "1 V at 1.65 Å and 1 In at 2.05 Å (V–O–In 172°)"}, "shortest_distances_of_other_pairs_Å": {"In–V": 3.06, "V–V": 3.1, "In–In": 3.83}, "lowest_mixture_of_other_formulas": [{"formula": "InVO4", "space_group": "Cmcm", "share_of_atoms": 0.5, "formation_energy_eV_per_atom": -2.21, "structure_is_from": "the Materials Project"}, {"formula": "VO2", "space_group": "P2_1/c", "share_of_atoms": 0.5, "formation_energy_eV_per_atom": -2.465, "structure_is_from": "our own calculations"}], "energy_above_that_mixture_meV_per_atom": 88}, "notes_on_the_results": {"notes": ["Opposed spins lay about as low or lower in the rougher runs, and that order may not have been relaxed in the structure by which parallel spins then gained, so the kind of order isn't decided.", "The crystal's relaxation began in space group Cm with 12 atoms in the primitive cell, and didn't keep that symmetry.", "Through its 6 O, In shares edges with 5 V, and corners with 2 In (In–O–In 136°) and 2 V. Through its 6 O, V1 shares edges with 2 In and 2 V, and corners with 5 V (V–O–V 109 to 173°). Through its 5 O, V2 shares edges with 2 In, and corners with 1 In and 5 V (V–O–V 109 to 173°). Through its 6 O, V3 shares edges with 1 In and 2 V, and corners with 1 In and 4 V (V–O–V 118 to 166°).", "Another structure of this formula, one built by analogy with a form of TlV₃O₈, in space group P2_1/m, lies 99 meV per atom above the crystal.", "Occupations of the d shells' natural orbitals, out of 1 for each spin, with U = 1 eV on V: V3, majority 0.92, 0.35, 0.29, 0.28, 0.26 and minority 0.30, 0.26, 0.21 × 2, 0.10; V2, majority 0.37, 0.35, 0.34, 0.31, 0.27 and minority 0.35, 0.34, 0.30, 0.28, 0.26; V1, majority 0.95, 0.37, 0.35, 0.26, 0.25 and minority 0.30, 0.23, 0.19, 0.18, 0.09.", "The electrons with a U may settle in several states, and this is the lowest that a search found in this cell.", "The band gap is indirect, from the zone-boundary point k = (0, 0, 0.5) to the zone-boundary point k = (0.5, 0.5, 0.5). Both edges of the gap belong to the majority spin. The least direct gap within one spin lies at the zone-boundary point k = (0, 0, 0.5). Here k is in the reciprocal axes of the conventional cell."]}, "run_times": {"relaxation_and_ground_state": ["The learned potential PET-OMat, first guess at the structure, which DFT may not use (12 atoms): 9 s on 4 vCPUs (Intel Xeon).", "r²SCAN+U single point, 43 runs: from 8 s (12 atoms, 48 k-points, spin-polarised, light settings) to 3.2 min (12 atoms, 384 k-points, spin-polarised) on 4 vCPUs, summing to 26 min.", "r²SCAN+U single point, 12 runs (spin-polarised): from 7 s (12 atoms, 192 k-points, light settings) to 26 s (24 atoms, 144 k-points) on 16 vCPUs, summing to 2.1 min.", "r²SCAN+U single point, 6 runs (spin-polarised): from 4 s (12 atoms, 288 k-points) to 6 s (48 atoms, 96 k-points) on one H100 GPU, summing to 28 s.", "r²SCAN+U search for the lowest filling of the orbitals, 3 runs (spin-polarised, light settings): from 7 s (12 atoms, 16 k-points) to 13 s (24 atoms, 8 k-points) on 4 vCPUs (AMD EPYC 9R45), summing to 29 s.", "r²SCAN+U relaxation, 3 runs (spin-polarised): from 26 s (12 atoms, 72 k-points, 2 steps) to 65 s (24 atoms, 36 k-points, 5 steps) on 4 vCPUs, summing to 2.5 min.", "r²SCAN+U relaxation (24 atoms, 64 k-points, spin-polarised, 13 steps): 9 s on one H100 GPU.", "r²SCAN+U relaxation, 3 runs (spin-polarised): from 17 s (12 atoms, 72 k-points, 6 steps) to 69 s (48 atoms, 40 k-points, 5 steps) on 16 vCPUs (AMD EPYC), summing to 2.2 min.", "r²SCAN+U single point with band energies (12 atoms, 288 k-points, bands at 199 k-points, spin-polarised): 28 s on 16 vCPUs (AMD EPYC).", "r²SCAN+U single point with band energies (12 atoms, 288 k-points, bands at 37 k-points, spin-polarised): 2.8 min on 4 vCPUs (Intel Xeon Platinum 8259CL).", "Together these used 3.4 vCPU-hours and 37 s of an H100."]}}